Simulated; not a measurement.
{"formula": "ZnSiO3", "space_group": "C2/c", "property": "electric field gradients and quadrupole couplings", "method": {"name": "r²SCAN", "program": "dft", "known_error": "In our tests on 74 crystals, 83 quadrupole couplings of various elements lay typically 10% from the measured ones, and within 25% four times in five, though small ones can be far off."}, "notes": ["The gradients are for atoms at rest. Vzz is the tensor's principal value of largest size. A coupling is the size of eQVzz/h, for the isotope's tabulated quadrupole moment Q (Stone, IAEA, INDC(NDS)-0833, 2021). A site's number counts its element's sites in the structure's order.", "The remaining notes are on the crystal's structure and ground state.", "The measured crystal that matches it was made under high pressure, and may be only metastable at normal pressure.", "The gap in r²SCAN is typically 20 to 30% too narrow, by our tests."], "structure": {"cell": {"a": 9.8, "b": 9.204, "c": 5.294, "beta": 111.73}, "sites": [["Zn", "4e", 0, 0.109, 0.25], ["Zn", "4e", 0, 0.7661, 0.25], ["Si", "8f", 0.1976, 0.4154, 0.2334], ["O", "8f", 0.1207, 0.2606, 0.1253], ["O", "8f", 0.1231, 0.0865, 0.644], ["O", "8f", 0.1448, 0.4735, 0.4737]], "relaxed_in": "r²SCAN", "starting_structure": "a calculated one from the Materials Project"}, "values": {"sites": {"Zn1": {"Vzz_1e21_V_per_m2": -6.16, "asymmetry": 0.11, "Vzz_axis": "towards a neighbouring O", "isotope": "67Zn", "quadrupole_coupling_size_MHz": 18.2, "highest_NQR_line_MHz": 5.44}, "Zn2": {"Vzz_1e21_V_per_m2": -9.46, "asymmetry": 0.38, "Vzz_axis": "towards a neighbouring O", "isotope": "67Zn", "quadrupole_coupling_size_MHz": 27.9, "highest_NQR_line_MHz": 8.15}, "Si": {"Vzz_1e21_V_per_m2": -2.18, "asymmetry": 0.34}, "O1": {"Vzz_1e21_V_per_m2": -6.5, "asymmetry": 0.74, "isotope": "17O", "quadrupole_coupling_size_MHz": 4.02, "highest_NQR_line_MHz": 1.11}, "O2": {"Vzz_1e21_V_per_m2": 4.53, "asymmetry": 0.27, "isotope": "17O", "quadrupole_coupling_size_MHz": 2.8, "highest_NQR_line_MHz": 0.829}, "O3": {"Vzz_1e21_V_per_m2": 8.75, "asymmetry": 0.25, "isotope": "17O", "quadrupole_coupling_size_MHz": 5.42, "highest_NQR_line_MHz": 1.61}}}, "ground_state": {"method": "r²SCAN", "program": "dft", "energy_above_hull_meV_per_atom": 28, "magnetic_order": "none"}, "notes_on_the_results": {"notes": ["The remaining notes are on the crystal's structure and ground state.", "The crystal's relaxation began in space group P2_1/c with 40 atoms in the primitive cell, and ended within 0.03 Å of the higher symmetry of space group C2/c."]}, "run_times": {"this_property": ["r²SCAN single point with electric field gradients (20 atoms, 175 k-points): 5 s on 16 vCPUs (AMD EPYC)."]}}